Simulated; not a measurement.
{"formula": "KTi5Se8", "space_group": "C2/m", "property": "surface energy and work function", "of": {"face": "(1 0 0)", "termination": "Se, with Ti at 0.57 Å beneath it as cut"}, "method": {"name": "r²SCAN on a slab", "program": "dft", "known_error": "In our r²SCAN tests on four faces of Fe and Ni, work functions were 0.25 to 1.0 eV too low, and Fe's mean surface energy matched measurement; other magnets' are untested."}, "notes": ["The slab was started in the crystal's magnetic order, and no other was tried at the face.", "The surface stress is rough: in our test on one face of a metal, it went from 0.8 to 1.9 N/m with the mesh and the thickness.", "The moments are sizes, for each element's outermost atoms, however deep those lie. Each is within a sphere whose radius is about 0.4 of its atom's shortest bond, so a change in that bond at the face changes the value by that alone.", "The cut breaks 12.0 Ti–Se (2.51 to 2.71 Å) and 6.0 Ti–Ti (3.31 Å) bonds per nm², for the two new faces together.", "The slab is bare and stoichiometric. A learned potential (PET-OMat) chose its cut and starting positions, from which r²SCAN relaxed it. A reconstruction may have been missed, and no other thickness was tried.", "The remaining notes are on the crystal's structure and ground state.", "Without a U, r²SCAN can turn an insulating sulfide or selenide with moments into a metal, as r²SCAN did GaV₄S₈ in our tests, though most such metals had no gap in HSE06 either.", "r²SCAN can give a metal moments that are too large, or that the real one lacks, and can choose the wrong order."], "caution": "The crystal's structure or ground state is in some doubt; see the notes after the results.", "structure": {"cell": {"a": 18.976, "b": 3.656, "c": 9.149, "beta": 104.54}, "sites": [["K", "2a", 0, 0, 0], ["Ti", "2d", 0, 0.5, 0.5], ["Ti", "4i", 0.1545, 0, 0.491], ["Ti", "4i", 0.2088, 0, 0.8522], ["Se", "4i", 0.0737, 0, 0.6704], ["Se", "4i", 0.26, 0, 0.339], ["Se", "4i", 0.3388, 0, 0.0036], ["Se", "4i", 0.4135, 0, 0.6815]], "relaxed_in": "r²SCAN", "starting_structure": "a calculated one from the Materials Project", "slab": {"atoms": 56, "thickness_A": 18.4, "surface_cell": {"a": 3.66, "b": 18.3, "gamma": 90.0}}}, "values": {"surface_energy_J_per_m2": 0.65, "work_function_eV": 4.51, "tensile_surface_stress_averaged_over_directions_N_per_m": 0.6, "outer_atoms_move_out_from_slab_middle_A": {"Se": 0.04}, "moment_within_spheres_of_topmost_atoms_μB": {"Ti": 0.21}, "their_moment_within_spheres_in_the_crystal_μB": {"Ti": 0.73}}, "ground_state": {"method": "r²SCAN", "program": "dft", "energy_above_hull_meV_per_atom": 0, "magnetic_order": "antiferromagnetic", "kind_of_order_is_decided_in_this_method": false}, "notes_on_the_results": {"notes": ["The remaining notes are on the crystal's structure and ground state.", "The magnetic order is undecided, since the lowest states are too close to rank with confidence."]}, "run_times": {"this_property": ["The learned potential PET-OMat, first guess at the structure, which DFT may not use (28 atoms): 10 s on 4 vCPUs (AMD EPYC).", "The learned potential PET-OMat, screening and relaxations of candidate slabs, 3 runs (at most 96 atoms): from 55 s (1 face) to 3.6 min (10 faces) on 16 vCPUs (AMD EPYC), summing to 6.7 min.", "r²SCAN relaxation in a fixed cell, 4 runs (spin-polarised, cell with vacuum): from 3.9 min (56 atoms, 20 k-points, 6 steps) to 24 min (84 atoms, 10 k-points, 8 steps) on 16 vCPUs, summing to 46 min.", "r²SCAN single point, 7 runs (spin-polarised): from 2.2 min (56 atoms, 45 k-points, cell with vacuum) to 19 min (84 atoms, 30 k-points, cell with vacuum) on 16 vCPUs, summing to 60 min.", "Together these used 30 vCPU-hours.", "These runs were for 4 cuts of its faces together."]}}